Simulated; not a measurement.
{"formula": "BaGeO3", "space_group": "P2_12_12_1", "property": "phonon spectrum", "method": {"name": "harmonic phonons by finite displacements in r²SCAN", "program": "The DFT code for the forces and phonopy 4.13 for the interpolation, with our own scripts for the force constants and sums", "known_error": "In our tests of r²SCAN on insulators without moments, the highest optical frequency at Γ, without any longitudinal shift, was typically 1.3% from the measured one (91 crystals) and the entropy at 298 K 1.2% (62), with nine in ten within about 6 and 4%, but one soft polar mode was 30% too low."}, "notes": ["The force constants are from frozen waves at 10 distinct wavevectors, on a superlattice that is at least 14 Å across.", "The LO–TO splitting is from Born charges and ε∞ found by perturbation theory with r²SCAN.", "The optical frequencies at Γ are without the shift of the longitudinal modes.", "The sums over the modes are given whether or not the crystal survives to each temperature, and leave out anharmonicity and thermal expansion.", "An instability between the calculated wavevectors could be missed, as could a weak one to a uniform strain.", "The Debye temperature is that of a Debye spectrum with the same mean frequency, and can lie far from the usual one, which rests on the sound waves.", "The dispersion's lines are in the reciprocal axes of the conventional cell, and run from Γ up to the wave that doubles the primitive cell. A point with * is interpolated, which is least sure for the lowest branches, and can make a real mode imaginary. At ζ = 0 the longitudinal modes have their shift for that direction.", "Wavevectors q are in the reciprocal axes of the conventional cell.", "The remaining notes are on the crystal's structure and ground state.", "A real form can lie above another if it is made at high pressure or temperature. DFT can also misrank two forms, as r²SCAN puts rutile above anatase, and hcp Co above bcc.", "The gap in r²SCAN is typically 20 to 30% too narrow, by our tests."], "structure": {"cell": {"a": 4.625, "b": 5.735, "c": 12.875}, "sites": [["Ba", "4a", 0.2237, 0.1828, 0.3606], ["Ge", "4a", 0.1742, 0.8074, 0.5762], ["O", "4a", 0.2099, 0.2865, 0.9492], ["O", "4a", 0.2368, 0.1026, 0.5884], ["O", "4a", 0.2443, 0.6156, 0.6757]], "relaxed_in": "r²SCAN", "starting_structure": "a calculated one from the Materials Project"}, "values": {"has_imaginary_modes": false, "highest_frequency_cm-1": 840, "optical_frequencies_at_gamma_cm-1": [38, 40, 64, 64, 71, 74, 80, 88, 96, 100, 103, 109, 110, 122, 129, 130, 135, 166, 180, 180, 186, 191, 205, 207, 208, 267, 267, 273, 276, 282, 286, 299, 323, 325, 326, 334, 336, 336, 376, 385, 392, 482, 482, 574, 590, 701, 701, 735, 762, 779, 781, 781, 786, 787, 798, 800, 809], "highest_longitudinal_frequency_at_gamma_cm-1": 840, "frequencies_at_zone_boundary_cm-1": {"q = (0, 0, 1/2)": [24, 24, 26, 26, 49, 49, 74, 74, 75, 75, 85, 85, 100, 100, 118, 118, 131, 131, 143, 143, 169, 169, 184, 184, 200, 200, 207, 207, 268, 268, 275, 275, 284, 284, 323, 323, 330, 330, 335, 335, 366, 366, 389, 389, 482, 482, 590, 590, 701, 701, 762, 762, 780, 780, 786, 786, 795, 795, 814, 814], "q = (1/2, 1/2, 0)": [46, 46, 56, 56, 79, 79, 82, 82, 93, 93, 94, 94, 103, 103, 106, 106, 132, 132, 139, 139, 152, 152, 153, 153, 209, 209, 212, 212, 257, 257, 271, 271, 307, 307, 307, 307, 315, 315, 339, 339, 388, 388, 395, 395, 551, 551, 552, 552, 720, 720, 723, 723, 788, 788, 791, 791, 798, 798, 798, 798], "q = (1/2, 1/2, 1/2)": [50, 50, 50, 50, 80, 80, 80, 80, 93, 93, 93, 93, 105, 105, 105, 105, 135, 135, 135, 135, 152, 152, 152, 152, 210, 210, 210, 210, 264, 264, 264, 264, 307, 307, 307, 307, 327, 327, 327, 327, 392, 392, 392, 392, 551, 551, 551, 551, 722, 722, 722, 722, 789, 789, 789, 789, 798, 798, 798, 798], "q = (0, 1/2, 0)": [53, 53, 68, 68, 69, 69, 72, 72, 80, 80, 92, 92, 95, 95, 110, 110, 120, 120, 136, 136, 167, 167, 184, 184, 205, 205, 209, 209, 252, 252, 267, 267, 288, 288, 316, 316, 327, 327, 337, 337, 350, 350, 412, 412, 482, 482, 574, 574, 701, 701, 730, 730, 788, 788, 796, 796, 810, 810, 828, 828], "q = (0, 1/2, 1/2)": [54, 54, 65, 65, 71, 71, 72, 72, 78, 78, 92, 92, 103, 103, 106, 106, 126, 126, 127, 127, 169, 169, 184, 184, 206, 206, 209, 209, 252, 252, 266, 266, 289, 289, 315, 315, 326, 326, 337, 337, 351, 351, 411, 411, 482, 482, 574, 574, 701, 701, 730, 730, 789, 789, 796, 796, 808, 808, 829, 829], "q = (1/2, 0, 0)": [63, 63, 67, 67, 79, 79, 86, 86, 96, 96, 103, 103, 105, 105, 116, 116, 123, 123, 125, 125, 142, 142, 160, 160, 203, 203, 215, 215, 246, 246, 264, 264, 309, 309, 316, 316, 348, 348, 355, 355, 365, 365, 373, 373, 556, 556, 557, 557, 726, 726, 730, 730, 781, 781, 783, 783, 796, 796, 798, 798], "q = (1/2, 0, 1/2)": [64, 64, 66, 66, 76, 76, 85, 85, 100, 100, 102, 102, 110, 110, 113, 113, 121, 121, 125, 125, 148, 148, 152, 152, 207, 207, 213, 213, 254, 254, 259, 259, 311, 311, 313, 313, 349, 349, 352, 352, 367, 367, 372, 372, 556, 556, 557, 557, 726, 726, 730, 730, 781, 781, 783, 783, 797, 797, 798, 798]}, "dispersion_cm-1": {"(ζ, 0, 0)": {"ζ = 0": [0, 0, 0, 38, 40, 64, 64, 71, 75, 80, 88, 100, 102, 103, 109, 122, 126, 130, 130, 135, 166, 180, 180, 186, 191, 205, 208, 208, 267, 267, 273, 276, 286, 299, 306, 323, 326, 334, 336, 336, 375, 385, 391, 394, 482, 521, 574, 590, 701, 735, 748, 762, 779, 781, 781, 787, 790, 798, 803, 809], "ζ = 1/4*": [43, 49, 60, 60, 64, 66, 78, 80, 84, 85, 89, 99, 108, 110, 110, 118, 121, 126, 126, 130, 159, 162, 162, 165, 190, 204, 215, 222, 257, 261, 263, 272, 299, 306, 314, 316, 325, 336, 342, 351, 377, 379, 383, 385, 517, 536, 571, 580, 713, 731, 740, 749, 779, 780, 782, 784, 793, 797, 801, 802], "ζ = 1/2": [63, 63, 67, 67, 79, 79, 86, 86, 96, 96, 103, 103, 105, 105, 116, 116, 123, 123, 125, 125, 142, 142, 160, 160, 203, 203, 215, 215, 246, 246, 264, 264, 309, 309, 316, 316, 348, 348, 355, 355, 365, 365, 373, 373, 556, 556, 557, 557, 726, 726, 730, 730, 781, 781, 783, 783, 796, 796, 798, 798]}, "(0, ζ, 0)": {"ζ = 0": [0, 0, 0, 38, 40, 64, 67, 71, 74, 82, 88, 96, 100, 103, 110, 110, 129, 130, 135, 150, 180, 180, 186, 186, 191, 205, 207, 208, 267, 267, 273, 276, 282, 286, 299, 323, 325, 334, 334, 336, 337, 376, 391, 418, 482, 482, 574, 592, 701, 701, 735, 774, 779, 781, 786, 787, 798, 800, 806, 840], "ζ = 1/4*": [26, 43, 52, 56, 57, 62, 69, 75, 78, 85, 87, 95, 97, 102, 103, 112, 121, 121, 133, 148, 173, 174, 183, 186, 199, 206, 207, 210, 258, 261, 269, 273, 284, 287, 305, 324, 327, 329, 334, 337, 346, 355, 405, 417, 482, 482, 573, 585, 701, 701, 731, 745, 787, 789, 793, 795, 800, 808, 811, 836], "ζ = 1/2": [53, 53, 68, 68, 69, 69, 72, 72, 80, 80, 92, 92, 95, 95, 110, 110, 120, 120, 136, 136, 167, 167, 184, 184, 205, 205, 209, 209, 252, 252, 267, 267, 288, 288, 316, 316, 327, 327, 337, 337, 350, 350, 412, 412, 482, 482, 574, 574, 701, 701, 730, 730, 788, 788, 796, 796, 810, 810, 828, 828]}, "(0, 0, ζ)": {"ζ = 0": [0, 0, 0, 40, 40, 64, 64, 72, 74, 80, 88, 96, 100, 109, 110, 117, 122, 129, 135, 155, 166, 180, 180, 186, 191, 205, 207, 208, 267, 271, 273, 276, 282, 286, 323, 325, 326, 334, 336, 336, 357, 376, 385, 392, 482, 482, 590, 591, 701, 701, 762, 763, 779, 781, 786, 787, 792, 800, 809, 818], "ζ = 1/4*": [12, 14, 25, 35, 37, 62, 67, 73, 74, 79, 87, 90, 100, 101, 117, 117, 126, 132, 134, 152, 167, 174, 183, 185, 194, 204, 207, 207, 267, 270, 274, 276, 282, 286, 323, 324, 327, 333, 335, 335, 360, 372, 387, 391, 482, 482, 590, 591, 701, 701, 762, 763, 779, 781, 786, 786, 793, 798, 811, 817], "ζ = 1/2": [24, 24, 26, 26, 49, 49, 74, 74, 75, 75, 85, 85, 100, 100, 118, 118, 131, 131, 143, 143, 169, 169, 184, 184, 200, 200, 207, 207, 268, 268, 275, 275, 284, 284, 323, 323, 330, 330, 335, 335, 366, 366, 389, 389, 482, 482, 590, 590, 701, 701, 762, 762, 780, 780, 786, 786, 795, 795, 814, 814]}}, "density_of_states": {"bin_width_cm-1": 50, "percent_of_modes": [3, 17, 14, 7, 6, 8, 11, 5, 2, 1, 2, 4, 0, 0, 6, 10, 3]}, "mean_frequency_cm-1": 331, "mean_frequency_by_element_cm-1": {"Ba": 93, "Ge": 291, "O": 424}, "debye_temperature_of_the_mean_frequency_K": 635, "widest_gap_cm-1": 109, "branch_groups": [{"branches": 28, "range_cm-1": [0, 226], "kinetic_energy_percent": {"Ba": 42, "O": 34, "Ge": 24}}, {"branches": 16, "range_cm-1": [245, 418], "kinetic_energy_percent": {"O": 81, "Ge": 18}}, {"branches": 4, "range_cm-1": [482, 592], "kinetic_energy_percent": {"O": 79, "Ge": 21}}, {"branches": 12, "range_cm-1": [701, 840], "kinetic_energy_percent": {"O": 87, "Ge": 13}}], "zero_point_energy_meV_per_atom": 61.6, "vibrational_free_energy_meV_per_atom": {"50 K": 61, "100 K": 58, "200 K": 44, "298 K": 22, "600 K": -82, "1000 K": -275}, "vibrational_entropy_J_per_K_mol_atoms": {"50 K": 3.1, "100 K": 8.6, "200 K": 17.9, "298 K": 25.1, "600 K": 40.1, "1000 K": 52.3}, "isochoric_heat_capacity_J_per_K_mol_atoms": {"50 K": 5.5, "100 K": 10.6, "200 K": 16.3, "298 K": 19.5, "600 K": 23.1, "1000 K": 24.2}, "isochoric_specific_heat_at_298_K_J_per_g_K": 0.377, "mean_on_site_force_constant_N_per_m": {"Ba": 86, "Ge": 585, "O": 229}, "rms_displacement_along_one_axis_at_298_K_Å": {"Ba": 0.103, "Ge": 0.087, "O": 0.117}, "rms_displacement_along_one_axis_at_0_K_Å": {"Ba": 0.04, "Ge": 0.038, "O": 0.064}, "rms_displacement_by_axis_at_298_K_Å": {"Ba": {"a": 0.097, "b": 0.106, "c": 0.106}, "Ge": {"a": 0.086, "b": 0.087, "c": 0.087}, "O": {"a": 0.108, "b": 0.119, "c": 0.125}}}, "ground_state": {"method": "r²SCAN", "program": "dft", "energy_above_hull_meV_per_atom": 15, "magnetic_order": "none"}, "notes_on_the_results": {"notes": ["The zone's boundary is listed only where a wave doubles the cell. The softest mode there has 52% of its kinetic energy on Ba, 29% on Ge and 19% on O, and moves the atoms mostly along b.", "The remaining notes are on the crystal's structure and ground state.", "The crystal lies 15 meV per atom above another structure of this formula, one from OQMD in space group C2/c."]}, "run_times": {"this_property": ["r²SCAN single point (20 atoms, 48 k-points): 22 s on 4 vCPUs (AMD EPYC).", "r²SCAN single point, 195 runs: from 7 s (20 atoms, 48 k-points) to 46 s (80 atoms, 12 k-points) on 16 vCPUs, summing to 72 min.", "r²SCAN DFPT permittivity and Born charges with their ground state (20 atoms, 24 k-points, further k-points of its own for the field's response): 22 s on 16 vCPUs (AMD EPYC).", "phonopy, phonon spectrum and thermal properties from given force constants (20 atoms): 5 s on 4 vCPUs (AMD EPYC).", "phonopy, phonon density of states from given force constants (20 atoms): 2 s on 4 vCPUs (AMD EPYC).", "phonopy, phonon dispersion from given force constants (20 atoms): 2 s on 4 vCPUs (AMD EPYC).", "Together these used 19 vCPU-hours."]}}